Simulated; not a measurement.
{"formula": "MnC4N6", "space_group": "Pnnm", "property": "electronic permittivity and Born charges", "method": {"name": "HSE06 perturbation theory, with the ions held, on the structure from r²SCAN, in its magnetic order", "program": "dft", "known_error": "In our tests of HSE06 on 15 magnetic insulators, beside four in which it gave no value or didn't finish, the electronic permittivity was typically 6% from the measured one, and no crystal's mean error was much over 10%, except in two compounds of Eu, whose values were 20 and 51% too high."}, "notes": ["The indices and the reflectance, at normal incidence, hold well below the gap and above the vibrations, and the polarisability is by Clausius and Mossotti's relation. A single permittivity is a mean over directions, and the single index and the reflectance follow from the mean electronic permittivity. The principal indices are listed lowest first, and the birefringence is their spread.", "Tensors have x along a and y in the plane of a and b, and a Born tensor is that of the atom at its site's listed position, with a row for each direction of the field. An element's sites are numbered in the structure's order.", "The structure's stability wasn't tested in HSE06.", "The remaining notes are on the crystal's structure and ground state.", "r²SCAN can choose the wrong magnetic order, or give one to a crystal that really has none."], "caution": "The crystal's structure or ground state is in some doubt; see the notes after the results.", "values": {"electronic_permittivity": 2.7, "refractive_index": 1.64, "principal_refractive_indices": [1.468, 1.498, 1.923], "birefringence": 0.455, "reflectance_below_the_gap": 0.059, "electronic_polarisability_Å3_per_formula_unit": 14.7, "electronic_permittivity_tensor": [[2.15, 0, 0], [0, 2.24, 0], [0, 0, 3.7]], "born_charges_e": [{"site": "Mn", "mean": 2.71, "tensor": [[2.31, 0.25, 0], [-0.08, 2.5, 0], [0, 0, 3.31]]}, {"site": "C", "mean": 1.31, "tensor": [[0.48, 0.16, 0.68], [0.15, 0.54, 0.81], [0.72, 0.91, 2.91]]}, {"site": "N1", "mean": -1.68, "tensor": [[-0.65, -0.52, 0], [-0.42, -0.94, 0], [0, 0, -3.45]]}, {"site": "N2", "mean": -1.15, "tensor": [[-0.73, 0.11, -0.42], [0.17, -0.7, 0.42], [-0.54, 0.48, -2.02]]}]}, "structure": {"cell": {"a": 6.195, "b": 7.284, "c": 7.545}, "sites": [["Mn", "2a", 0, 0, 0], ["C", "8h", 0.2459, 0.3488, 0.1503], ["N", "4g", 0.1812, 0.2807, 0], ["N", "8h", 0.2072, 0.899, 0.2084]], "relaxed_in": "r²SCAN", "starting_structure": "a measured one from the Crystallography Open Database"}, "ground_state": {"method": "r²SCAN", "program": "dft", "energy_above_hull_meV_per_atom": 301, "magnetic_order": "antiferromagnetic"}, "notes_on_the_results": {"notes": ["The remaining notes are on the crystal's structure and ground state.", "Without a U, the gap in r²SCAN of a compound with moments on an open d shell can be several times too narrow."]}, "run_times": {"this_property": ["HSE06 single point (22 atoms, 3×3×3 k-mesh, spin-polarised): 61 s on 16 vCPUs (Intel Xeon).", "HSE06 DFPT permittivity and Born charges with their ground state (22 atoms, 3×3×3 k-mesh, further k-points of its own for the field's response, spin-polarised): 6.1 min on 32 vCPUs (Intel Xeon).", "Together these used 3.5 vCPU-hours."]}}